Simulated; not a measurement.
{"formula": "Sc2Te3", "space_group": "C2/m", "property": "Bader charges", "method": {"name": "r²SCAN+rVV10, with Bader's analysis of the density", "program": "our DFT code", "known_error": "In our tests on over 100 crystals, our DFT code's and VASP's mean charges of an element differed by 0.01 e in the median, and by about 0.3 e at most, in perchlorates, where our DFT code's match a calculation with all the electrons."}, "notes": ["A Bader charge is not an oxidation state: in a salt it's usually smaller, and in an alloy it also counts how the atoms share the space.", "Our own script averages the atoms' charges, and gives any maximum of the density on a bond between two like atoms of a non-metal or metalloid to those atoms.", "The values leave out spin–orbit coupling.", "The remaining notes are on the crystal's structure and ground state.", "With spin–orbit coupling a gap in r²SCAN+rVV10 is usually too narrow, so it needn't be nearer the real one than the gap without."], "caution": "The crystal's structure or ground state is in some doubt; see the notes after the results.", "structure": {"cell": {"a": 7.126, "b": 12.337, "c": 7.16, "beta": 109.52}, "sites": [["Sc", "2a", 0, 0, 0], ["Sc", "2d", 0, 0.5, 0.5], ["Sc", "4g", 0, 0.3355, 0], ["Te", "4i", 0.2483, 0, 0.7453], ["Te", "8j", 0.2491, 0.3336, 0.7496]], "relaxed_in": "r²SCAN+rVV10", "starting_structure": "a calculated one from the Alexandria database"}, "values": {"mean_charges_e": {"Sc": 1.69, "Te": -1.13}, "mean_basin_volumes_Å3": {"Sc": 11.7, "Te": 41.6}}, "ground_state": {"method": "r²SCAN+rVV10", "program": "our DFT code", "energy_above_hull_meV_per_atom": 0, "magnetic_order": "none"}, "notes_on_the_results": {"notes": ["The remaining notes are on the crystal's structure and ground state.", "In r²SCAN+rVV10, a gap as narrow as this crystal's is often half the real one, or less."]}, "run_times": {"this_property": ["Our DFT code, r²SCAN+rVV10 single point with Bader charges (10 atoms, 135 k-points): 16 s on 16 vCPUs (AMD EPYC)."]}}